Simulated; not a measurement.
{"formula": "SnBi", "space_group": "Imm2", "property": "relaxed structure and formation energy", "method": {"name": "r²SCAN+rVV10", "program": "our DFT code"}, "notes": ["A learned potential took the relaxation's first steps, and DFT finished it. No distortion of lower symmetry was looked for, except any that an order of spins or orbitals brings, so the crystal may be unstable against one.", "The values with spin–orbit coupling rest on a further run, with no atom moved. All the others leave it out. In our tests on six compounds, our DFT code and VASP differed by 0.01 eV per atom on average in the coupling's effect on the formation energy.", "The hull is built from a list of measured and predicted phases of these elements, in the same method. Most of those were relaxed by a learned potential and then loosely by DFT, which in a few left the potential's cell as it was.", "Without spin–orbit coupling, which lowers free atoms of Tl, Pb, Bi and Po, the cohesive energy is too high.", "The states at the Fermi level are averaged over about 0.1 eV.", "The formation energy is relative to grey Sn and rhombohedral Bi."], "values": {"formation_energy_eV_per_atom": 0.093, "energy_above_hull_meV_per_atom": 93, "cohesive_energy_eV_per_atom": 2.91, "band_gap_eV": 0.0, "states_at_fermi_level_per_eV_per_atom": 0.53, "unenhanced_sommerfeld_coefficient_mJ_per_K2_per_mol_of_atoms": 1.26, "density_g_per_cm3": 8.96, "volume_Å3_per_atom": 30.35, "magnetic_order": "none", "formation_energy_with_spin_orbit_eV_per_atom": 0.106, "band_gap_with_spin_orbit_eV": 0.0, "states_at_fermi_level_with_spin_orbit_per_eV_per_atom": 0.51, "dimensions_of_bonding": 3, "is_polar": true, "nearest_neighbours_Å": {"Sn–Bi": 3.17}, "neighbours": {"Sn": "4 Bi at 3.17 Å and 2 Sn at 3.25 Å", "Bi": "4 Sn at 3.17 Å and 2 Bi at 3.25 Å"}, "lowest_mixture_of_other_formulas": [{"formula": "Bi", "share_of_atoms": 0.5}, {"formula": "Sn", "share_of_atoms": 0.5}], "energy_above_that_mixture_meV_per_atom": 93}, "structure": {"cell": {"a": 6.049, "b": 6.179, "c": 3.248}, "sites": [["Sn", "2a", 0, 0, 0], ["Bi", "2b", 0, 0.5, 0.2129]], "relaxed_in": "r²SCAN+rVV10", "before_relaxation": {"source": "a calculated one from the Alexandria database", "space_group": "Imm2", "cell": {"a": 5.892, "b": 6.366, "c": 3.348}, "sites": [["Sn", "2a", 0, 0, 0], ["Bi", "2b", 0, 0.5, 0.1041]]}}, "notes_on_the_results": {"notes": ["Another structure of this formula, one built by analogy in space group Fm-3m, lies 25 meV per atom below the crystal. That structure has a formation energy of 0.068 eV per atom and 30.9 Å³ per atom, and is listed with 2 atoms in its primitive cell. On its own mesh of k-points, that structure's gap is zero in r²SCAN+rVV10.", "No moments survive from a start with parallel spins."], "on_the_method": {"known_error": "On compounds with a large volume per atom in our tests, it missed measured formation enthalpies by 0.06 eV per atom and volumes by 1.7% on average. Its competing phases and elements may have used any of our builds. Put on one zero, their energies agreed within 0.13 meV per atom in nine of ten, but about one magnetic run in fifty ended in another state."}}, "run_times": {"relaxation_and_ground_state": ["The learned potential PET-MAD, first guess at the structure, which DFT may not use (2 atoms): 12 s on 4 vCPUs (AMD EPYC).", "Our DFT code, r²SCAN+rVV10 single point, 3 runs (2 atoms): from 4 s (144 k-points, spin-polarised) to 13 s (1,029 k-points, spin-polarised, light settings) on 4 vCPUs, summing to 21 s.", "Our DFT code, r²SCAN+rVV10 relaxation, 2 runs (2 atoms, 7 steps): 11 s (1,600 k-points) and 18 s (3,993 k-points) on 16 vCPUs (Intel Xeon).", "Our DFT code, r²SCAN+rVV10 relaxation (2 atoms, 1,440 k-points, 16 steps): 89 s on 4 vCPUs (Intel Xeon).", "Our DFT code, r²SCAN+rVV10 single point with band energies (2 atoms, 768 k-points, bands at 640 k-points): 16 s on 4 vCPUs (Intel Xeon).", "Our DFT code, r²SCAN+rVV10 single point with density of states (2 atoms, 2,880 k-points): 41 s on 4 vCPUs (Intel Xeon).", "Our DFT code, r²SCAN+rVV10+SOC single point with density of states (2 atoms, 2,880 k-points): 19 s on 16 vCPUs (Intel Xeon).", "Together these used 25 vCPU-minutes."]}}